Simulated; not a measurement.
{"formula": "Sr3Ga2Si3", "space_group": "Cmcm", "property": "plasma frequency and Fermi velocity", "method": {"name": "r²SCAN", "program": "The DFT code and BoltzTraP2 26.3.1", "known_error": "In our tests on 28 metals, its plasma frequencies missed the measured ones by 13% in the median and were mostly too high, most of all in the magnets Fe and FeSn, at 1.7 and 2.6 times the measured."}, "notes": ["BoltzTraP2 interpolated the bands from 714 irreducible k-points. The sums over the Fermi surface are at 300 K, without spin–orbit coupling. The plasma frequency is Drude's, unscreened. All electrons are taken to have one mean free path λ, which isn't calculated. Correlations that make electrons heavier are left out."], "values": {"plasma_frequency_eV": 2.59, "rms_fermi_velocity_1e5_m_per_s": 3.73, "resistivity_times_mean_free_path_1e-16_ohm_m2": 29.8, "lowest_plasma_frequency_eV": 1.87, "highest_plasma_frequency_eV": 3.44, "resistivity_times_mean_free_path_along_best_axis_1e-16_ohm_m2": 17.7, "resistivity_times_mean_free_path_along_worst_axis_1e-16_ohm_m2": 48.7}, "structure": {"cell": {"a": 4.265, "b": 11.764, "c": 15.948}, "sites": [["Sr", "4c", 0, 0.0297, 0.25], ["Sr", "8f", 0, 0.339, 0.0941], ["Ga", "8f", 0, 0.3715, 0.6178], ["Si", "4c", 0, 0.7456, 0.25], ["Si", "8f", 0, 0.0682, 0.053]], "relaxed_in": "r²SCAN", "starting_structure": "a calculated one from the Alexandria database"}, "ground_state": {"method": "r²SCAN", "program": "dft", "energy_above_hull_meV_per_atom": 91, "magnetic_order": "none"}, "notes_on_the_results": {"notes": ["The plasma frequency is 3.44 eV along a, 2.18 along b and 1.87 along c, with a root mean square of 2.59. On their own k-mesh, these sums have 0.46 states per eV and atom at the Fermi level.", "The resistivity times λ is 17.7 × 10⁻¹⁶ Ω m² along a, 42.3 along b and 48.7 along c, with a harmonic mean of 29.8."]}, "run_times": {"this_property": ["r²SCAN single point with band energies, 7 runs (16 atoms, 120 k-points): from 12 s (bands at 50 k-points) to 83 s (bands at 320 k-points) on 16 vCPUs, summing to 3.8 min.", "BoltzTraP2, band interpolation and Boltzmann transport, 4 runs (16 atoms, 8 bands): from 2 s (50 irreducible k-points) to 4 s (714 irreducible k-points) on 4 vCPUs (Intel Xeon), summing to 11 s.", "Together these used 62 vCPU-minutes."]}}